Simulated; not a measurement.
{"formula": "MgPdPt", "space_group": "Pm", "property": "relaxed structure and formation energy", "method": {"name": "r²SCAN", "program": "our DFT code", "known_error": "On alloys and other crystals with few anions or none in our tests, it missed measured formation enthalpies by 0.05 eV per atom and volumes by 1.5% on average. Its competing phases and elements may have used any of our builds. Put on one zero, their energies agreed within 0.13 meV per atom in nine of ten, but about one magnetic run in fifty ended in another state."}, "notes": ["A learned potential took the relaxation's first steps, and DFT finished it. No distortion of lower symmetry was looked for, except any that an order of spins or orbitals brings, so the crystal may be unstable against one.", "The values with spin–orbit coupling rest on a further run, with no atom moved. All the others leave it out. In our tests on six compounds, our DFT code and VASP differed by 0.01 eV per atom on average in the coupling's effect on the formation energy.", "The hull is built from a list of measured and predicted phases of these elements, in the same method. Most of those were relaxed by a learned potential and then loosely by DFT, which in a few left the potential's cell as it was.", "In our tests the cohesive energies of 22 transition metals missed by 0.4 eV per atom on average, and a compound carries its elements' errors in proportion.", "The states at the Fermi level are averaged over about 0.1 eV.", "A label such as Mg1 counts that element's sites, in the structure's order.", "The formation energy is relative to hcp Mg, fcc Pd (ferromagnetic in r²SCAN, unlike the real metal; the moments lower that metal by about 10 meV per Pd atom) and fcc Pt.", "Our list of phases has no other structure of this formula, so none was compared."], "values": {"formation_energy_eV_per_atom": -0.618, "energy_above_hull_meV_per_atom": 36, "cohesive_energy_eV_per_atom": 4.45, "band_gap_eV": 0.0, "states_at_fermi_level_per_eV_per_atom": 0.39, "unenhanced_sommerfeld_coefficient_mJ_per_K2_per_mol_of_atoms": 0.92, "density_g_per_cm3": 11.8, "volume_Å3_per_atom": 15.28, "magnetic_order": "none", "formation_energy_with_spin_orbit_eV_per_atom": -0.601, "band_gap_with_spin_orbit_eV": 0.0, "states_at_fermi_level_with_spin_orbit_per_eV_per_atom": 0.41, "dimensions_of_bonding": 3, "is_polar": true, "nearest_neighbours_Å": {"Mg–Pt": 2.68, "Mg–Pd": 2.69, "Pd–Pt": 2.74}, "neighbours": {"Mg1": "4 Pd (2 at 2.69 and 2 at 2.74 Å), 5 Pt (2 at 2.74, 1 at 2.75 and 2 at 2.76 Å) and 2 Mg at 2.90 Å", "Mg2": "3 Pt (2 at 2.68 and 1 at 2.75 Å), 6 Pd (2 at 2.73, 2 at 2.74 and 2 at 2.75 Å) and 2 Mg at 2.90 Å", "Pd1": "4 Mg (2 at 2.73 and 2 at 2.74 Å), 5 Pt (2 at 2.74, 2 at 2.75 and 1 at 2.83 Å) and 3 Pd (1 at 2.80 and 2 at 2.90 Å) [cuboctahedron]", "Pd2": "6 Mg (2 at 2.69, 2 at 2.74 and 2 at 2.75 Å), 3 Pd (1 at 2.80 and 2 at 2.90 Å) and 3 Pt (2 at 2.81 and 1 at 3.12 Å)", "Pt1": "6 Pd (2 at 2.74, 2 at 2.75 and 2 at 2.81 Å), 2 Mg at 2.75 Å and 4 Pt (2 at 2.81 and 2 at 2.90 Å) [cuboctahedron]", "Pt2": "6 Mg (2 at 2.68, 2 at 2.74 and 2 at 2.76 Å), 4 Pt (2 at 2.81 and 2 at 2.90 Å) and 2 Pd at 2.83 and 3.12 Å"}, "lowest_mixture_of_other_formulas": [{"formula": "MgPd2", "space_group": "Pnma", "share_of_atoms": 0.5, "formation_energy_eV_per_atom": -0.587, "structure_is_from": "the Materials Project"}, {"formula": "MgPt3", "space_group": "Pm-3m", "share_of_atoms": 0.333, "formation_energy_eV_per_atom": -0.625, "structure_is_from": "the Materials Project"}, {"formula": "MgPt", "space_group": "P4/mmm", "share_of_atoms": 0.167, "formation_energy_eV_per_atom": -0.912, "structure_is_by_analogy": true}], "energy_above_that_mixture_meV_per_atom": 36}, "structure": {"cell": {"a": 4.661, "b": 2.904, "c": 6.847, "beta": 98.4}, "sites": [["Mg", "1a", 0, 0, 0], ["Mg", "1a", 0.4409, 0, 0.6534], ["Pd", "1b", 0.2186, 0.5, 0.3281], ["Pd", "1b", 0.9454, 0.5, 0.6661], ["Pt", "1a", 0.7192, 0, 0.3264], ["Pt", "1b", 0.4942, 0.5, 0.9861]], "relaxed_in": "r²SCAN", "before_relaxation": {"source": "a calculated one from the Open Quantum Materials Database", "space_group": "Pm", "cell": {"a": 4.694, "b": 2.909, "c": 6.885, "beta": 97.63}, "sites": [["Mg", "1a", 0, 0, 0], ["Mg", "1a", 0.4246, 0, 0.6521], ["Pd", "1b", 0.2105, 0.5, 0.3273], ["Pd", "1b", 0.9288, 0.5, 0.6666], ["Pt", "1a", 0.7111, 0, 0.3256], ["Pt", "1b", 0.494, 0.5, 0.9843]]}}, "notes_on_the_results": {"notes": ["No lower state came from starting with parallel or opposed spins."]}, "run_times": {"relaxation_and_ground_state": ["The learned potential PET-MAD, first guess at the structure, which DFT may not use (6 atoms): 20 s on 4 vCPUs (Intel Xeon).", "Our DFT code, r²SCAN single point, 9 runs (6 atoms): from 11 s (100 k-points, spin-polarised) to 36 s (972 k-points) on 4 vCPUs (AMD EPYC), summing to 2.8 min.", "Our DFT code, r²SCAN single point, 4 runs (12 atoms, spin-polarised, light settings): from 14 s (192 k-points) to 17 s (168 k-points) on 16 vCPUs, summing to 62 s.", "Our DFT code, r²SCAN relaxation, 2 runs (6 atoms): 12 s (384 k-points, 6 steps) and 16 s (972 k-points, 5 steps) on 16 vCPUs (AMD EPYC).", "Our DFT code, r²SCAN single point with band energies (6 atoms, 490 k-points, bands at 634 k-points): 14 s on 16 vCPUs (AMD EPYC).", "Our DFT code, r²SCAN single point with density of states (6 atoms, 252 k-points, 2,016-point k-mesh for the density of states): 12 s on 16 vCPUs (AMD EPYC).", "Our DFT code, r²SCAN+SOC single point with density of states (6 atoms, 252 k-points, 2,016-point k-mesh for the density of states): 38 s on 16 vCPUs (AMD EPYC).", "Together these used 54 vCPU-minutes."]}}